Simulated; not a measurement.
{"series": "Wet etching by water, with 6 further water molecules: Si–OSi(OH)₃, with OH or F on the centre", "what_changes": "the number of F groups on the centre", "about": "These values are gathered from the members' own records, and the series may have further members that aren't given here. A pair of members is compared in the methods that have both. The methods disagree on it if two put it in opposite orders, each by more than any stated margin, and it's otherwise too close to tell if one is within that margin. Signs are counted likewise. A percentage is null where the mean size is within the margin. Agreement between methods doesn't show that they're right.", "quantities": [{"quantity": "the free-energy barrier at 25 °C, in kJ/mol, as the largest rise from the separate reactants, their complex or an intermediate", "methods_and_checks": ["Each cluster is a free molecule, whose name gives the bond that breaks after a dash, or as atoms 1 and 2 of its SMILES, and one step's rate isn't a film's etch rate. The functionals' values are def2-TZVPD single points by PySCF 2.15.1, in SMD water unless another continuum is named, on B3LYP-D4's structures, which a learned potential proposed, and with B3LYP-D4's vibrations. Any CCSD(T) is Psi4 1.11's DLPNO, with MP2's correction to the basis limit and ωB97M-V's solvation. The separate reactants are the cluster alone, and the etchant with its waters, each at 1 mol/L but for water, which is pure. Every method's barrier is along the path whose top is the lowest found by ωB97M-V, though it may start from a minimum beside that path, and every method's highest free energy is on that same path, which needn't be the lowest by the other methods. These calculations missed their check against measurements. ωB97M-V's barriers are 13 kJ/mol (17%) off on average for molecules in water, and order 49 of 53 clearly different pairs rightly, but its differences are about as far off as the measured ones are large. Against films' etch rates it's 27 kJ/mol (30%) off for Si, Ge and their compounds, and 44 (54%) too low for metals' oxides. It orders only 24 of 35 clear pairs of films rightly, and wrongly makes nitride faster than silica in dilute HF, and Ge slower than Si in H₂O₂."], "members": [{"member": "Si(OH)₃–OSi(OH)₃", "note": "Associative.", "ωB97M-V": 76.7, "PBE0-D3(BJ)": 80.3, "r²SCAN-D4": 73.9, "LC-ωPBE-D3(BJ)": 75.0, "ωB97M-V in C-PCM": 85.8}, {"member": "Si(OH)₂F–OSi(OH)₃", "note": "Associative.", "ωB97M-V": 42.1, "PBE0-D3(BJ)": 52.8, "r²SCAN-D4": 47.4, "LC-ωPBE-D3(BJ)": 42.7, "ωB97M-V in C-PCM": 48.8}, {"member": "SiF₃–OSi(OH)₃", "note": "Associative. Its record lists a doubt.", "ωB97M-V": 28.3, "PBE0-D3(BJ)": 32.3, "r²SCAN-D4": 33.0, "LC-ωPBE-D3(BJ)": 31.8, "ωB97M-V in C-PCM": 29.0}], "agreement": {"margin": 4.0, "all methods": {"on_each_member's_sign": {"agree": 3, "disagree": 0}, "on_each_pair's_order": {"agree": 3, "disagree": 0}}, "PBE0-D3(BJ) against ωB97M-V": {"on_each_member's_sign": {"agree": 3, "disagree": 0}, "on_each_pair's_order": {"agree": 3, "disagree": 0}, "mean_difference": 6.1, "mean_absolute_difference_as_percent_of_the_mean_size": 12.4, "mean_absolute_difference_in_changes_between_members_as_percent_of_their_mean_size": 14.7}, "r²SCAN-D4 against ωB97M-V": {"on_each_member's_sign": {"agree": 3, "disagree": 0}, "on_each_pair's_order": {"agree": 3, "disagree": 0}, "mean_difference": 2.4, "mean_absolute_difference_as_percent_of_the_mean_size": 8.7, "mean_absolute_difference_in_changes_between_members_as_percent_of_their_mean_size": 16.7}, "LC-ωPBE-D3(BJ) against ωB97M-V": {"on_each_member's_sign": {"agree": 3, "disagree": 0}, "on_each_pair's_order": {"agree": 3, "disagree": 0}, "mean_difference": 0.8, "mean_absolute_difference_as_percent_of_the_mean_size": 3.9, "mean_absolute_difference_in_changes_between_members_as_percent_of_their_mean_size": 10.7}, "ωB97M-V in C-PCM against ωB97M-V": {"on_each_member's_sign": {"agree": 3, "disagree": 0}, "on_each_pair's_order": {"agree": 3, "disagree": 0}, "mean_difference": 5.5, "mean_absolute_difference_as_percent_of_the_mean_size": 11.2, "mean_absolute_difference_in_changes_between_members_as_percent_of_their_mean_size": 17.4}}}, {"quantity": "the path's highest free energy above the separate reactants at 25 °C, in kJ/mol", "methods_and_checks": ["Each cluster is a free molecule, whose name gives the bond that breaks after a dash, or as atoms 1 and 2 of its SMILES, and one step's rate isn't a film's etch rate. The functionals' values are def2-TZVPD single points by PySCF 2.15.1, in SMD water unless another continuum is named, on B3LYP-D4's structures, which a learned potential proposed, and with B3LYP-D4's vibrations. Any CCSD(T) is Psi4 1.11's DLPNO, with MP2's correction to the basis limit and ωB97M-V's solvation. The separate reactants are the cluster alone, and the etchant with its waters, each at 1 mol/L but for water, which is pure. Every method's barrier is along the path whose top is the lowest found by ωB97M-V, though it may start from a minimum beside that path, and every method's highest free energy is on that same path, which needn't be the lowest by the other methods. These calculations missed their check against measurements. ωB97M-V's barriers are 13 kJ/mol (17%) off on average for molecules in water, and order 49 of 53 clearly different pairs rightly, but its differences are about as far off as the measured ones are large. Against films' etch rates it's 27 kJ/mol (30%) off for Si, Ge and their compounds, and 44 (54%) too low for metals' oxides. It orders only 24 of 35 clear pairs of films rightly, and wrongly makes nitride faster than silica in dilute HF, and Ge slower than Si in H₂O₂."], "members": [{"member": "Si(OH)₃–OSi(OH)₃", "ωB97M-V": 66.4, "PBE0-D3(BJ)": 59.6, "r²SCAN-D4": 52.9, "LC-ωPBE-D3(BJ)": 64.6, "ωB97M-V in C-PCM": 71.6}, {"member": "Si(OH)₂F–OSi(OH)₃", "ωB97M-V": 41.5, "PBE0-D3(BJ)": 39.1, "r²SCAN-D4": 33.2, "LC-ωPBE-D3(BJ)": 40.8, "ωB97M-V in C-PCM": 45.3}, {"member": "SiF₃–OSi(OH)₃", "ωB97M-V": 17.8, "PBE0-D3(BJ)": 16.6, "r²SCAN-D4": 10.8, "LC-ωPBE-D3(BJ)": 18.6, "ωB97M-V in C-PCM": 28.9}], "agreement": {"margin": 4.0, "all methods": {"on_each_member's_sign": {"agree": 3, "disagree": 0}, "on_each_pair's_order": {"agree": 3, "disagree": 0}}, "PBE0-D3(BJ) against ωB97M-V": {"on_each_member's_sign": {"agree": 3, "disagree": 0}, "on_each_pair's_order": {"agree": 3, "disagree": 0}, "mean_difference": -3.47, "mean_absolute_difference_as_percent_of_the_mean_size": 8.3, "mean_absolute_difference_in_changes_between_members_as_percent_of_their_mean_size": 11.5}, "r²SCAN-D4 against ωB97M-V": {"on_each_member's_sign": {"agree": 3, "disagree": 0}, "on_each_pair's_order": {"agree": 3, "disagree": 0}, "mean_difference": -9.6, "mean_absolute_difference_as_percent_of_the_mean_size": 22.9, "mean_absolute_difference_in_changes_between_members_as_percent_of_their_mean_size": 13.4}, "LC-ωPBE-D3(BJ) against ωB97M-V": {"on_each_member's_sign": {"agree": 3, "disagree": 0}, "on_each_pair's_order": {"agree": 3, "disagree": 0}, "mean_difference": -0.567, "mean_absolute_difference_as_percent_of_the_mean_size": 2.6, "mean_absolute_difference_in_changes_between_members_as_percent_of_their_mean_size": 5.3}, "ωB97M-V in C-PCM against ωB97M-V": {"on_each_member's_sign": {"agree": 3, "disagree": 0}, "on_each_pair's_order": {"agree": 3, "disagree": 0}, "mean_difference": 6.7, "mean_absolute_difference_as_percent_of_the_mean_size": 16.0, "mean_absolute_difference_in_changes_between_members_as_percent_of_their_mean_size": 15.0}}}, {"quantity": "the free energy of the whole reaction with the neutral reagent, between separate molecules with no explicit water at 25 °C, in kJ/mol", "methods_and_checks": ["Each cluster is a free molecule, whose name gives the bond that breaks after a dash, or as atoms 1 and 2 of its SMILES, and one step's rate isn't a film's etch rate. The functionals' values are def2-TZVPD single points by PySCF 2.15.1, in SMD water unless another continuum is named, on B3LYP-D4's structures, which a learned potential proposed, and with B3LYP-D4's vibrations. Any CCSD(T) is Psi4 1.11's DLPNO, with MP2's correction to the basis limit and ωB97M-V's solvation. The separate reactants are the cluster alone, and the etchant with its waters, each at 1 mol/L but for water, which is pure.", "Against eight measured equilibria, ωB97M-V's net reactions are 28 kJ/mol (109%) too favourable for the four in which HF replaces a borate's OH, and 6 (47%) off on average for the rest."], "members": [{"member": "Si(OH)₃–OSi(OH)₃", "ωB97M-V": 0.0, "PBE0-D3(BJ)": 0.2, "r²SCAN-D4": -0.7, "LC-ωPBE-D3(BJ)": 1.8, "CCSD(T)": 1.7, "ωB97M-V in C-PCM": 1.0}, {"member": "Si(OH)₂F–OSi(OH)₃", "ωB97M-V": 1.9, "PBE0-D3(BJ)": 2.2, "r²SCAN-D4": 1.5, "LC-ωPBE-D3(BJ)": 3.6, "CCSD(T)": 3.9, "ωB97M-V in C-PCM": 2.9}, {"member": "SiF₃–OSi(OH)₃", "ωB97M-V": -0.7, "PBE0-D3(BJ)": -0.2, "r²SCAN-D4": -0.9, "LC-ωPBE-D3(BJ)": 1.0, "CCSD(T)": 1.4, "ωB97M-V in C-PCM": 0.6}], "agreement": {"margin": 4.0, "all methods": {"on_each_member's_sign": {"agree": 0, "disagree": 0, "too_close_to_tell": 3}, "on_each_pair's_order": {"agree": 0, "disagree": 0, "too_close_to_tell": 3}}, "PBE0-D3(BJ) against ωB97M-V": {"on_each_member's_sign": {"agree": 0, "disagree": 0, "too_close_to_tell": 3}, "on_each_pair's_order": {"agree": 0, "disagree": 0, "too_close_to_tell": 3}, "mean_difference": 0.333, "mean_absolute_difference_as_percent_of_the_mean_size": null, "mean_absolute_difference_in_changes_between_members_as_percent_of_their_mean_size": null}, "r²SCAN-D4 against ωB97M-V": {"on_each_member's_sign": {"agree": 0, "disagree": 0, "too_close_to_tell": 3}, "on_each_pair's_order": {"agree": 0, "disagree": 0, "too_close_to_tell": 3}, "mean_difference": -0.433, "mean_absolute_difference_as_percent_of_the_mean_size": null, "mean_absolute_difference_in_changes_between_members_as_percent_of_their_mean_size": null}, "LC-ωPBE-D3(BJ) against ωB97M-V": {"on_each_member's_sign": {"agree": 0, "disagree": 0, "too_close_to_tell": 3}, "on_each_pair's_order": {"agree": 0, "disagree": 0, "too_close_to_tell": 3}, "mean_difference": 1.73, "mean_absolute_difference_as_percent_of_the_mean_size": null, "mean_absolute_difference_in_changes_between_members_as_percent_of_their_mean_size": null}, "CCSD(T) against ωB97M-V": {"on_each_member's_sign": {"agree": 0, "disagree": 0, "too_close_to_tell": 3}, "on_each_pair's_order": {"agree": 0, "disagree": 0, "too_close_to_tell": 3}, "mean_difference": 1.93, "mean_absolute_difference_as_percent_of_the_mean_size": null, "mean_absolute_difference_in_changes_between_members_as_percent_of_their_mean_size": null}, "ωB97M-V in C-PCM against ωB97M-V": {"on_each_member's_sign": {"agree": 0, "disagree": 0, "too_close_to_tell": 3}, "on_each_pair's_order": {"agree": 0, "disagree": 0, "too_close_to_tell": 3}, "mean_difference": 1.1, "mean_absolute_difference_as_percent_of_the_mean_size": null, "mean_absolute_difference_in_changes_between_members_as_percent_of_their_mean_size": null}}}]}